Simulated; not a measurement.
{"formula": "Hf4InSn", "space_group": "Cmmm", "property": "Mössbauer parameters", "of": {"nucleus": "119Sn"}, "method": {"name": "r²SCAN", "program": "dft", "known_error": "In our tests its isomer shifts missed 27 measured ones by 0.12 mm/s on average, and its splittings were typically a quarter off, and too large for tin(II)."}, "notes": ["The parameters are for atoms at rest. Velocities are for the γ ray of 23.87 keV. The splitting has the sign of eQVzz, for the excited level's tabulated quadrupole moment Q of −132 mb (Stone, IAEA, INDC(NDS)-0833, 2021).", "The isomer shift is against CaSnO₃ or SnO₂, from the density at the nucleus by a straight line that is fitted to the measured shifts of 27 sites. How well it ranks similar crystals hasn't been tested.", "Spin–orbit coupling is left out, which can move the gradients at and beside Hf, In and Sn. In our tests it moved some heavy elements' by next to nothing, and Bi's in Bi₂Se₃ by over half."], "structure": {"cell": {"a": 4.398, "b": 13.638, "c": 4.406}, "sites": [["Hf", "4i", 0, 0.3294, 0], ["Hf", "4j", 0, 0.1712, 0.5], ["In", "2a", 0, 0, 0], ["Sn", "2c", 0.5, 0, 0.5]], "relaxed_in": "r²SCAN", "starting_structure": "a calculated one from the Alexandria database"}, "values": {"sites": {"Sn": {"isomer_shift_mm_per_s": 1.67, "quadrupole_splitting_mm_per_s": 0.94, "Vzz_1e21_V_per_m2": -11.3, "asymmetry": 0.02, "Vzz_axis": "along b"}}}, "ground_state": {"method": "r²SCAN", "program": "dft", "energy_above_hull_meV_per_atom": 79, "magnetic_order": "none"}, "notes_on_the_results": {"notes": ["By Löwdin's projections, Sn's valence shell holds 1.27 s and 2.97 p electrons, of which the p orbital along the axis of Vzz holds 1.11 electrons, and the two across it 0.93 each on average. These counts move charge from anions to cations, so they compare only between sites with like neighbours, and to about 0.03 electron. In our tests an imbalance of under 0.2 electron followed the gradient poorly. In a few test crystals an s electron was worth about +3.6 mm/s of shift, and a p electron −0.4."]}, "run_times": {"this_property": ["r²SCAN single point with electric field gradients, 2 runs (6 atoms): 19 s (1,536 k-points) and 32 s (3,300 k-points) on 16 vCPUs (Intel Xeon).", "r²SCAN single point (6 atoms, 672 k-points): 56 s on 4 vCPUs (Intel Xeon).", "Together these used 17 vCPU-minutes."]}}